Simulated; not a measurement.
{"formula": "Y2TiMnSi2", "space_group": "P-4m2", "property": "relaxed structure and formation energy", "method": {"name": "r²SCAN", "program": "dft", "known_error": "On magnetic metals in our tests, it missed measured formation enthalpies by 0.08 eV per atom and volumes by 2% on average. Its competing phases and elements may have used any of our builds. Put on one zero, their energies agreed within 0.13 meV per atom in nine of ten, but about one magnetic run in fifty ended in another state."}, "notes": ["A learned potential took the relaxation's first steps, and DFT finished it. No distortion of lower symmetry was looked for, except any that an order of spins or orbitals brings, so the crystal may be unstable against one.", "The hull is built from a list of measured and predicted phases of these elements, in the same method. Most of those were relaxed by a learned potential and then loosely by DFT, which in a few left the potential's cell as it was.", "In our tests the cohesive energies of 22 transition metals missed by 0.4 eV per atom on average, and a compound carries its elements' errors in proportion.", "The states at the Fermi level are averaged over about 0.1 eV.", "Our list of phases has no other structure of this formula, so none was compared.", "r²SCAN can give a metal moments that are too large, or that the real one lacks, and can choose the wrong order."], "structure": {"cell": {"a": 4.023, "c": 7.402}, "sites": [["Y", "2g", 0, 0.5, 0.344], ["Ti", "1a", 0, 0, 0], ["Mn", "1b", 0.5, 0.5, 0], ["Si", "2g", 0, 0.5, 0.7709]], "relaxed_in": "r²SCAN", "before_relaxation": {"source": "a calculated one from the Open Quantum Materials Database", "space_group": "P-4m2", "cell": {"a": 3.966, "c": 7.398}, "sites": [["Y", "2g", 0, 0.5, 0.3428], ["Ti", "1a", 0, 0, 0], ["Mn", "1b", 0.5, 0.5, 0], ["Si", "2g", 0, 0.5, 0.7741]]}}, "values": {"formation_energy_eV_per_atom": -0.714, "energy_above_hull_meV_per_atom": 0, "cohesive_energy_eV_per_atom": 4.96, "band_gap_eV": 0.0, "states_at_fermi_level_per_eV_per_atom": 0.44, "unenhanced_sommerfeld_coefficient_mJ_per_K2_per_mol_of_atoms": 1.04, "density_g_per_cm3": 4.67, "volume_Å3_per_atom": 19.97, "magnetic_order": "ferrimagnetic", "kind_of_order_is_decided_in_this_method": true, "net_moment_μB_per_formula_unit": 0.9, "dimensions_of_bonding": 3, "is_polar": false, "nearest_neighbours_Å": {"Mn–Si": 2.63, "Ti–Si": 2.63, "Y–Si": 2.97}, "neighbours": {"Y": "5 Si (4 at 2.97 and 1 at 3.16 Å), 2 Ti at 3.24 Å, 2 Mn at 3.24 Å and 4 Y at 3.66 Å", "Ti": "4 Si at 2.63 Å, 4 Mn at 2.84 Å and 4 Y at 3.24 Å", "Mn": "4 Si at 2.63 Å, 4 Ti at 2.84 Å and 4 Y at 3.24 Å", "Si": "2 Ti at 2.63 Å, 2 Mn at 2.63 Å and 5 Y (4 at 2.97 and 1 at 3.16 Å)"}, "lowest_mixture_of_other_formulas": [{"formula": "YMnSi", "space_group": "P4/nmm", "share_of_atoms": 0.5, "formation_energy_eV_per_atom": -0.673, "structure_is_from": "the Materials Project"}, {"formula": "YTiSi", "space_group": "P4/nmm", "share_of_atoms": 0.5, "formation_energy_eV_per_atom": -0.741, "structure_is_from": "the Materials Project"}], "energy_above_that_mixture_meV_per_atom": -7}, "notes_on_the_results": {"notes": ["The formation energy is relative to hcp Y (ferromagnetic in r²SCAN, unlike the real metal; the moments lower that metal by about 40 meV per Y atom), ω-Ti (lower in r²SCAN than its usual form), antiferromagnetic δ-Mn (lower in r²SCAN than its usual form) and diamond Si."]}, "run_times": {"relaxation_and_ground_state": ["The learned potential PET-OMat, first guess at the structure, which DFT may not use (6 atoms): 6 s on 4 vCPUs (Intel Xeon).", "r²SCAN single point, 2 runs (6 atoms, spin-polarised): 22 s (72 k-points) and 27 s (294 k-points, light settings) on 4 vCPUs (AMD EPYC).", "r²SCAN relaxation, 4 runs (spin-polarised): from 17 s (6 atoms, 384 k-points, 6 steps) to 75 s (12 atoms, 168 k-points, 10 steps) on 16 vCPUs (AMD EPYC), summing to 3.0 min.", "r²SCAN single point, 8 runs (spin-polarised): from 16 s (6 atoms, 288 k-points, light settings) to 70 s (12 atoms, 144 k-points, light settings) on 4 vCPUs (AMD EPYC), summing to 4.9 min.", "r²SCAN single point, 3 runs (spin-polarised): from 19 s (12 atoms, 392 k-points) to 55 s (24 atoms, 72 k-points, light settings) on 16 vCPUs (AMD EPYC), summing to 2.1 min.", "r²SCAN single point with band energies (6 atoms, 720 k-points, bands at 190 k-points, spin-polarised): 15 s on 16 vCPUs (AMD EPYC).", "Together these used 1.8 vCPU-hours."]}}